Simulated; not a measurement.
{"formula": "V2O5", "space_group": "Cmcm", "property": "doping limits", "method": {"name": "r²SCAN+rVV10 supercells of the charged native defects, at one k-point, corrected for their size, and set against HSE06's band edges", "program": "VASP 6.6.1, with our DFT code for the band edges and the permittivity, and pydefect 0.10.1 for the correction", "known_error": "Where two crystals' limits differed by 0.75 eV or more, the one with the lower value had reached the higher measured carrier density in 26 of 26 p-type pairs, mostly against three oxides, and 36 of 47 n-type ones, and in wide gaps the limits can be too hopeful by 0.7 eV or more."}, "notes": ["The limits are from vacancies of V and O; interstitial V and O; the antisites O on V and V on O. Net charges are in brackets, with any spin. With its electrons paired, each is taken at its usual charges, or, if it has none, at growing charges of both signs, up to one that is too great for it, and beyond 4 only as far as its ions' full charges lead. Unpaired electrons are tried where one of those states has a level for them. A listed state needn't be the defect's stable one anywhere in the gap, and at a high charge may include carriers that the host traps beside it. The supercell has 70 atoms, and its images lie 9.7 Å apart. There, at one mean-value k-point, away from Γ, VASP relaxed 69 defect structures with PBEsol, and then, with r²SCAN+rVV10, each defect's best at each charge that it held. A relaxation stops, often at its first step in the second functional, once it is predicted to gain under 4 meV more in the first or 8 meV in the second, and that gain is counted. One that runs out of steps may have up to 50 meV left. The size correction (after Kumagai and Oba) uses a static permittivity of 3.4 to 17.3 by axis.", "A limit is the Fermi level at which the first of these native defects costs nothing, and says nothing of whether a dopant dissolves or is shallow.", "The remaining notes are on the crystal's structure and ground state.", "In our tests on thirteen oxides of pentavalent V, the gap in r²SCAN was from 13% narrower than the measured one to 30% wider, and more often wider."], "caution": "Some of these results are doubtful; see the notes after them.", "values": {"host_band_gap_eV": 3.7, "p_type_limit_above_valence_band_eV": null, "n_type_limit_below_conduction_band_eV": 0.17, "growth_for_these_limits": "the one that needs the least gas", "are_only_lower_bounds": true}, "structure": {"cell": {"a": 3.529, "b": 9.737, "c": 11.371}, "sites": [["V", "8f", 0, 0.2031, 0.1047], ["O", "4c", 0, 0.2706, 0.25], ["O", "8f", 0, 0.0433, 0.1197], ["O", "8f", 0, 0.2506, 0.5682]], "relaxed_in": "r²SCAN+rVV10", "starting_structure": "a calculated one from the Alexandria database"}, "ground_state": {"method": "r²SCAN+rVV10", "program": "our DFT code", "energy_above_hull_meV_per_atom": 58, "magnetic_order": "none"}, "notes_on_the_results": {"notes": ["Aligned by the mean electrostatic potential, HSE06's valence-band top lies 0.62 eV below r²SCAN+rVV10's, and its conduction-band bottom 0.63 eV above r²SCAN+rVV10's, whose gap is 2.46 eV with the supercell's settings. HSE06 can make a gap this wide too narrow, and both limits too hopeful. In our tests the limits were up to 0.7 eV too hopeful in main-group oxides and nitrides, and the gaps fell shortest in salts, while those of titanates and a tantalate were about right. The chemical potentials are bounded by the crystal's competing phases, calculated in our DFT code with r²SCAN+rVV10 at 0 K, and by O₂ at 1000 K and 1 bar, with free energies from CODATA and the NIST-JANAF tables. Any lower form of its own formula is ignored.", "p-type limit: not settled, since the atoms didn't settle around one form of V on O (5+, spin 1) and the whole cell rearranged around one form of the O vacancy (2+) and V on O (7+), which might pin first. The structures that did settle put it at 1.18 eV or more, counted from the valence-band top into the gap. With the Fermi level at that value, interstitial V (4+, spin 1/2) costs nothing. This is with chemical potentials, counted from the elements at 0 K, of −8.16 eV for V and −0.17 eV for O, in equilibrium with solid V₃O₇ from the Materials Project. By these energies the crystal can't form from O₂ at 1000 K and 1 bar (−1.10 eV for O), so the growth that needs the least of that gas is taken, whether or not it is the best. For p-type doping it is usually the worst.", "In that growth, with the Fermi level at the valence-band top, the formation energies, in the order in which the donors would pin it, are −4.73 eV for interstitial V (4+, spin 1/2), −5.50 eV for interstitial V (5+), −1.81 eV for the O vacancy (2+), −1.85 eV for V on O (4+, spin 3/2), −1.86 eV for V on O (6+, spin 1/2), −1.10 eV for V on O (5+, spin 1), 2.35 eV for V on O (3+), 3.21 eV for V on O (2+, spin 1/2), 2.68 eV for O on V (+, spin 1) and 6.73 eV for V on O (+, spin 2). Where a defect costs more at a greater charge, by these energies it never takes that charge with the Fermi level in the gap. For a lower form of O on V (+, spin 1), O on V (3+), O on V (2+) and a lower form of V on O (3+) there is only a rough estimate from PBEsol, by which each would pin the Fermi level later. Interstitial V (4+, spin 1/2) has 5 O at 1.74 to 1.88 Å.", "n-type limit: 0.17 eV, counted from the conduction-band bottom into the gap. With the Fermi level there, O on V (3−, spin 1) costs nothing. By HSE06's edges that is too near the edge to tell whether n-type doping is hindered. This is in the same growth.", "In that growth, with the Fermi level at the conduction-band bottom, the formation energies, in the order in which the acceptors would pin it, are −0.52 eV for O on V (3−, spin 1), −0.17 eV for interstitial O (2−), −0.34 eV for the V vacancy (5−), −0.05 eV for O on V (2−, spin 1/2), 0.30 eV for the V vacancy (4−, spin 1/2), 0.74 eV for interstitial O (−, spin 1/2) and 1.90 eV for O on V (−). O on V (3−, spin 1) has 1 O at 1.22 Å, where V had 4 O at 1.57 to 1.87 Å (of which 3 O are now 2.61 to 2.68 Å away), and lies 1.1 Å off the site, and one O atom has moved 0.7 Å away from the defect's site.", "O on V (5−), O on V (4−) and V on O (−) are left out, since each doesn't hold that charge here, and gives electrons to the conduction band or to distant atoms. Whether a defect holds a charge was tested only in PBEsol or r²SCAN, so a state that is left out might be held with the Fermi level between r²SCAN's band edge and HSE06's. The n-type limit lies beyond r²SCAN's own band edge, so such a state could pin the Fermi level sooner. One of the runs for V on O (6+, spin 1/2) gave no usable energy, so a cheaper form may have been missed. A hole or an electron in a wide orbital that is made of a band's own states is taken to move with that band's edge from r²SCAN to HSE06. The formation energies above include that change, which is 1.25 eV for V on O (3+) and 0.63 eV for V on O (2+, spin 1/2).", "A self-trapped electron in the perfect crystal, which isn't counted here, costs nothing with the Fermi level 0.21 eV below the conduction-band bottom, so by this method it pins the Fermi level there first.", "The remaining notes are on the crystal's structure and ground state.", "The crystal lies 58 meV per atom above another structure of this formula, one from our own calculations in space group P4/n.", "Another structure of this formula, a measured one (COD 2020756) in space group Pmmn, lies 44 meV per atom below the crystal."]}, "run_times": {"this_property": ["Our DFT code, r²SCAN single point, 2 runs (14 atoms): 4 s (48 k-points) and 14 s (192 k-points) on 4 vCPUs (AMD EPYC).", "Our DFT code, r²SCAN single point with band energies, 4 runs (14 atoms, 48 k-points): from 6 s (bands at 10 k-points) to 15 s (bands at 77 k-points) on 4 vCPUs (AMD EPYC), summing to 40 s.", "Our DFT code, HSE06 single point with band energies (14 atoms, 54 k-points, bands at 5 k-points): 76 s on 16 vCPUs (AMD EPYC).", "Our DFT code, r²SCAN single point with band energies (14 atoms, 96 k-points, bands at 4 k-points): 9 s on 4 vCPUs (AMD EPYC).", "Our DFT code, r²SCAN DFPT Γ-point phonons, permittivity and Born charges with their ground state (14 atoms, 80 k-points, further k-points of its own for the field's response): 30 s on 16 vCPUs (Intel Xeon).", "pydefect, finite-size charge corrections, 91 runs: 2 to 4 s each on 4 vCPUs, summing to 4.2 min.", "Its runs, timed or not, include those on the perfect crystal, and any on an element, but not those behind its hull of competing phases."]}}